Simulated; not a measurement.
{"formula": "Ti3NbIn2", "space_group": "Cmmm", "property": "relaxed structure and formation energy", "method": {"name": "r²SCAN", "program": "dft", "known_error": "On alloys and other crystals with few anions or none in our tests, it missed measured formation enthalpies by 0.05 eV per atom and volumes by 1.5% on average. Its competing phases and elements may have used one too. Put on one zero, their energies agreed within 0.13 meV per atom in nine of ten, but about one magnetic run in fifty ended in another state."}, "notes": ["A learned potential took the relaxation's first steps, and DFT finished it. No distortion of lower symmetry was looked for, except any that an order of spins or orbitals brings, so the crystal may be unstable against one.", "The hull is built from a list of measured and predicted phases of these elements, in the same method. Most of those were relaxed by a learned potential and then loosely by DFT, which in a few left the potential's cell as it was.", "In our tests the cohesive energies of 22 transition metals missed by 0.4 eV per atom on average, and a compound carries its elements' errors in proportion.", "The states at the Fermi level are averaged over about 0.1 eV.", "A label such as Ti1 counts that element's sites, in the structure's order.", "The formation energy is relative to ω-Ti (lower in r²SCAN than its usual form), bcc Nb and tetragonal In."], "caution": "Some of these results are doubtful; see the notes after them.", "structure": {"cell": {"a": 4.775, "b": 14.193, "c": 6.52}, "sites": [["Ti", "4k", 0, 0, 0.2409], ["Ti", "8n", 0, 0.3261, 0.2298], ["Nb", "4i", 0, 0.1626, 0], ["In", "2b", 0.5, 0, 0], ["In", "2c", 0.5, 0, 0.5], ["In", "4j", 0, 0.164, 0.5]], "relaxed_in": "r²SCAN", "before_relaxation": {"source": "a calculated one from the Alexandria database", "space_group": "Cmmm", "cell": {"a": 4.787, "b": 14.241, "c": 6.553}, "sites": [["Ti", "4k", 0, 0, 0.2412], ["Ti", "8n", 0, 0.3258, 0.2288], ["Nb", "4i", 0, 0.1627, 0], ["In", "2b", 0.5, 0, 0], ["In", "2c", 0.5, 0, 0.5], ["In", "4j", 0, 0.1642, 0.5]]}}, "values": {"formation_energy_eV_per_atom": -0.23, "energy_above_hull_meV_per_atom": 0, "cohesive_energy_eV_per_atom": 4.44, "band_gap_eV": 0.0, "states_at_fermi_level_per_eV_per_atom": 0.56, "unenhanced_sommerfeld_coefficient_mJ_per_K2_per_mol_of_atoms": 1.32, "density_g_per_cm3": 7.01, "volume_Å3_per_atom": 18.41, "magnetic_order": "none", "dimensions_of_bonding": 3, "is_polar": false, "nearest_neighbours_Å": {"Ti–Nb": 2.76, "Ti–In": 2.86}, "neighbours": {"Ti1": "2 Nb at 2.79 Å, 6 In (2 at 2.86, 2 at 2.88 and 2 at 2.92 Å) and 6 Ti (1 at 3.14, 1 at 3.38 and 4 at 3.43 Å)", "Ti2": "3 Nb (1 at 2.76 and 2 at 2.82 Å), 5 In at 2.89 to 3.03 Å and 6 Ti at 3.00 to 3.52 Å", "Nb": "8 Ti (2 at 2.76, 2 at 2.79 and 4 at 2.82 Å), 4 In (2 at 3.26 and 2 at 3.32 Å) and 2 Nb at 3.44 Å", "In1": "8 Ti (4 at 2.86 and 4 at 2.89 Å), 2 In at 3.26 Å and 4 Nb at 3.32 Å", "In2": "8 Ti (4 at 2.92 and 4 at 3.03 Å) and 6 In (2 at 3.26 and 4 at 3.33 Å)", "In3": "8 Ti (2 at 2.88, 2 at 2.90 and 4 at 2.97 Å), 2 Nb at 3.26 Å and 4 In (2 at 3.33 and 2 at 3.41 Å)"}, "lowest_mixture_of_other_formulas": [{"formula": "Ti4NbIn3", "space_group": "I4/mmm", "share_of_atoms": 0.667, "formation_energy_eV_per_atom": -0.232, "structure_is_from": "Alexandria"}, {"formula": "Ti2NbIn", "space_group": "Cmcm", "share_of_atoms": 0.333, "formation_energy_eV_per_atom": -0.197, "structure_is_by_analogy": true}], "energy_above_that_mixture_meV_per_atom": -9}, "notes_on_the_results": {"notes": ["Another structure of this formula, one built by analogy with a form of Ti₃NbAl₂, in space group P-3m1, lies 2 meV per atom above the crystal, which counts as a tie, and has nearly the same volume.", "The relaxed crystal is itself among the listed phases, one from Alexandria.", "No lower state came from starting with parallel or opposed spins."]}, "run_times": {"relaxation_and_ground_state": ["The learned potential PET-MAD, first guess at the structure, which DFT may not use (12 atoms): 16 s on 4 vCPUs (AMD EPYC).", "r²SCAN single point, 3 runs (12 atoms): from 17 s (192 k-points, light settings) to 43 s (384 k-points) on 4 vCPUs, summing to 81 s.", "r²SCAN single point, 8 runs (spin-polarised, light settings): from 10 s (12 atoms, 192 k-points) to 35 s (24 atoms, 96 k-points) on 16 vCPUs (AMD EPYC), summing to 2.5 min.", "r²SCAN relaxation (12 atoms, 162 k-points, 6 steps): 48 s on 4 vCPUs (Intel Xeon Platinum 8488C).", "r²SCAN single point with band energies (12 atoms, 192 k-points, bands at 188 k-points): 16 s on 16 vCPUs (AMD EPYC).", "Together these used 54 vCPU-minutes."]}}